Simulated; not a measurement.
{"material": "amorphous Be₀.₅Zr₀.₅O₁.₀₉N₀.₂₇ on monolayer WS₂", "family": "amorphous insulators on monolayer channels", "design": {"channel": "WS2", "host": "Zr", "guest": "Be", "share": 0.5, "nitrogen": 0.2}, "what": "one periodic stack of amorphous Be₀.₅Zr₀.₅O₁.₀₉N₀.₂₇ and monolayer WS₂, with two interfaces", "formula": "Be28W12Zr28H8N16O64S24", "method": "A stack is periodic, with one perfect trigonal prismatic sheet of 12 formula units between the two faces of a film of the insulator. The film was melted and quenched alone by the learned potential PET-MAD, with every mass set to 25 u, and four hydrogens on each face, which extra anions balance (two H₂O in an oxide). Restraints kept it within 21 Å, the anions apart, and each hydrogen on an anion near its face. That potential, with D3's dispersion, laid the sheet on the film and set the stack's height. Then r²SCAN+rVV10 relaxed its atoms for up to about eight steps at Γ, and r²SCAN at one other k-point lined up the sheet and the film's middle by the potentials at their atoms. The insulator's edges are medians over 6 cells of the glass alone, which PET-MAD quenched and r²SCAN relaxed. They are from PBE0 with 1/ε∞ of exact exchange, in one snapshot of PET-MAD's zero-point and 300 K vibrations. The sheet is cut from the 2H crystal, as r²SCAN+rVV10 relaxes that. Its edges are the free sheet's in HSE06, each moved as spin–orbit coupling moves r²SCAN's. The code is our DFT code, but for the crystal, the spin–orbit shifts and the glass's ε∞, which are VASP's.", "check_against_measurements": {"summary": "This method failed its check, against 20 barriers for holes by photoemission on MoS₂ and WS₂ of one or more layers. A change of insulator was 1.31 eV off (root mean square), where 0.5 was allowed and predicting no change gives 1.28. The values were 1.0 eV off, and the worst, one each of TiO₂ and ZnO, 2.5 eV. Three changes of channel on silica were 0.95 eV off, against 0.57. Six conduction edges by internal photoemission were from 0.4 eV too low to 1.4 eV too high. These figures are from before hydrogen was tethered to the anions in the melt. The channel's gap, which the barrier for electrons subtracts, is unchecked, as are the density, the permittivity and the bonds.", "properties": {}}, "caveats": ["The barriers rest on the dipoles of the film's faces, which the potential and the assumed amount of hydrogen set, and the standard errors leave that out. The potential feels no long-range field, and nothing keeps a film unpolarised. So a stack's barriers are for the film's middle, between faces whose own can differ by 2 eV. An insulator that is grown on a sheet may meet it quite differently, and its screening of the sheet's gap isn't included.", "A stack has a gap if r²SCAN gives it over 0.3 eV at its one k-point. The others are averaged in, and the mean is unsound if they are the majority.", "By our own rule, a cell is partly crystallised if its cations' strongest Bragg peak is over half a perfect crystal's. Glassy ones have 0.15 to 0.4 of it, and some lie between.", "The hybrid's gaps of these glasses can miss those of real films by about 2 eV either way. Silica's is 9.9 eV against a measured 8.9 (Afanas'ev and Stesmans, 2000).", "The quick quench leaves defects in some films, such as molecules of water, or silicon with under four anions."], "against_photoemission": "This very pair wasn't compared. In the check's ZrO₂ on monolayer WS₂, the barrier for holes is 0.57 eV below one group's measured value. Nitrogen moves the valence edge, and this design may miss by another amount.", "this_stack": {"electron_barrier_ev": 1.984, "hole_barrier_ev": 0.541, "r2scan_gap_at_one_k_point_ev": 1.654}, "mean_of_all_stacks": {"electron_barrier_ev": 1.713, "hole_barrier_ev": 0.813, "percent_with_a_gap": 100.0}, "partly_crystallised": false, "strongest_bragg_peak_of_the_cations": 0.18, "closest_pair_across_without_hydrogen": {"atoms": "S–O", "angstrom": 2.94}, "hydrogens_on_no_anion": 0, "oxygens_with_two_or_more_hydrogens": 0, "quench_ps": 14.4, "structure_from_learned_potential": {"lattice_angstrom": [[10.97, 0.0, 0.0], [-5.485, 9.5, 0.0], [0.0, 0.0, 22.996]], "sites_fractional": [["W", 0.1534, 0.6424, 0.0604], ["S", 0.8212, 0.3091, 0.9936], ["S", 0.8194, 0.3099, 0.1295], ["W", 0.3205, 0.9763, 0.0598], ["S", 0.9874, 0.6422, 0.992], ["S", 0.9884, 0.6446, 0.1283], ["W", 0.1537, 0.1437, 0.0606], ["S", 0.8187, 0.8092, 0.9929], ["S", 0.8221, 0.8104, 0.1291], ["W", 0.3205, 0.4765, 0.0615], ["S", 0.987, 0.1434, 0.9931], ["S", 0.9875, 0.1422, 0.1298], ["W", 0.4885, 0.8098, 0.0611], ["S", 0.152, 0.4727, 0.9945], ["S", 0.1539, 0.4776, 0.1296], ["W", 0.4873, 0.31, 0.0613], ["S", 0.1538, 0.978, 0.9918], ["S", 0.1531, 0.9746, 0.1269], ["W", 0.6539, 0.6437, 0.0618], ["S", 0.3214, 0.3112, 0.993], ["S", 0.3211, 0.311, 0.1283], ["W", 0.821, 0.9764, 0.0613], ["S", 0.4864, 0.6417, 0.9936], ["S", 0.4872, 0.644, 0.1295], ["W", 0.6536, 0.1426, 0.0613], ["S", 0.3228, 0.8092, 0.993], ["S", 0.3203, 0.8103, 0.128], ["W", 0.8209, 0.477, 0.0612], ["S", 0.4868, 0.143, 0.9935], ["S", 0.4853, 0.1418, 0.1288], ["W", 0.9863, 0.809, 0.0596], ["S", 0.6538, 0.4778, 0.9938], ["S", 0.6544, 0.4771, 0.1298], ["W", 0.9863, 0.3082, 0.0623], ["S", 0.6549, 0.9761, 0.9932], ["S", 0.6538, 0.9765, 0.1293], ["O", 0.451, 0.7098, 0.4144], ["N", 0.7781, 0.5238, 0.5134], ["Zr", 0.5446, 0.8071, 0.3317], ["O", 0.2216, 0.9775, 0.7641], ["Be", 0.235, 0.7945, 0.3423], ["O", 0.4393, 0.8185, 0.6386], ["O", 0.2265, 0.6036, 0.886], ["O", 0.1283, 0.4297, 0.7235], ["O", 0.2173, 0.4065, 0.3193], ["Be", 0.3474, 0.1081, 0.7353], ["O", 0.7449, 0.1167, 0.5307], ["O", 0.079, 0.1302, 0.5143], ["O", 0.2612, 0.6182, 0.487], ["Be", 0.9797, 0.8176, 0.2837], ["Zr", 0.7272, 0.6108, 0.4477], ["O", 0.6784, 0.9556, 0.4069], ["Be", 0.8782, 0.4565, 0.6279], ["N", 0.8123, 0.5695, 0.8393], ["O", 0.951, 0.7026, 0.43], ["Be", 0.3732, 0.471, 0.3042], ["Be", 0.9157, 0.5106, 0.8216], ["Zr", 0.609, 0.9564, 0.587], ["O", 0.9175, 0.3685, 0.8366], ["O", 0.4867, 0.6222, 0.2881], ["O", 0.7298, 0.6907, 0.6556], ["O", 0.0521, 0.6035, 0.7875], ["N", 0.9421, 0.9942, 0.4045], ["Zr", 0.4309, 0.5754, 0.4896], ["Zr", 0.5037, 0.2925, 0.3905], ["Zr", 0.4937, 0.6119, 0.8017], ["Be", 0.6518, 0.443, 0.8452], ["N", 0.5126, 0.4654, 0.4459], ["O", 0.5298, 0.7555, 0.8647], ["N", 0.9341, 0.8693, 0.8496], ["Zr", 0.7191, 0.1826, 0.8337], ["O", 0.399, 0.8759, 0.3314], ["Zr", 0.1441, 0.4873, 0.8173], ["Zr", 0.6655, 0.2564, 0.6836], ["N", 0.7192, 0.4842, 0.3713], ["Zr", 0.0023, 0.6546, 0.7048], ["O", 0.2254, 0.5396, 0.6041], ["O", 0.5255, 0.4512, 0.8236], ["O", 0.9569, 0.9441, 0.2677], ["Be", 0.6662, 0.7364, 0.709], ["O", 0.9453, 0.7862, 0.7462], ["N", 0.9446, 0.1748, 0.3116], ["Zr", 0.8841, 0.0586, 0.4866], ["O", 0.5761, 0.2495, 0.4744], ["Be", 0.845, 0.7213, 0.8074], ["O", 0.2234, 0.3033, 0.6404], ["N", 0.8775, 0.4192, 0.696], ["O", 0.0762, 0.13, 0.8057], ["O", 0.0029, 0.4926, 0.51], ["O", 0.1582, 0.9291, 0.4791], ["O", 0.496, 0.6387, 0.7117], ["Be", 0.2221, 0.2684, 0.4885], ["O", 0.3492, 0.0692, 0.3918], ["O", 0.5861, 0.3806, 0.6651], ["Zr", 0.3475, 0.798, 0.8563], ["O", 0.0958, 0.8672, 0.6606], ["O", 0.5402, 0.991, 0.865], ["Be", 0.0158, 0.1122, 0.3559], ["O", 0.2292, 0.8751, 0.8759], ["Be", 0.6843, 0.7909, 0.5307], ["Zr", 0.1177, 0.9601, 0.3961], ["N", 0.2076, 0.1414, 0.244], ["O", 0.3362, 0.2201, 0.4712], ["O", 0.7055, 0.7308, 0.7794], ["O", 0.7018, 0.9383, 0.2846], ["Be", 0.12, 0.0085, 0.5366], ["O", 0.2053, 0.7316, 0.6883], ["Be", 0.9611, 0.3419, 0.7167], ["N", 0.9139, 0.6139, 0.6156], ["O", 0.4678, 0.0109, 0.5631], ["Zr", 0.6583, 0.5796, 0.3105], ["O", 0.3275, 0.1933, 0.857], ["O", 0.19, 0.7499, 0.5617], ["Be", 0.3729, 0.3159, 0.8115], ["Zr", 0.8854, 0.9723, 0.7827], ["Be", 0.451, 0.0085, 0.3775], ["N", 0.8985, 0.25, 0.4465], ["Zr", 0.1689, 0.0078, 0.846], ["Zr", 0.3722, 0.0535, 0.4959], ["O", 0.6035, 0.6293, 0.5459], ["O", 0.7661, 0.8151, 0.4715], ["Be", 0.3175, 0.7352, 0.434], ["Be", 0.2214, 0.3129, 0.371], ["N", 0.1028, 0.8224, 0.3268], ["O", 0.1817, 0.6713, 0.3903], ["Be", 0.7841, 0.064, 0.695], ["O", 0.3298, 0.6767, 0.7813], ["O", 0.2829, 0.4116, 0.806], ["O", 0.76, 0.9131, 0.7006], ["N", 0.2659, 0.0642, 0.5772], ["Zr", 0.8015, 0.1945, 0.3666], ["O", 0.7549, 0.3348, 0.5944], ["Zr", 0.7809, 0.3188, 0.5087], ["Be", 0.6273, 0.9144, 0.8651], ["O", 0.6927, 0.0936, 0.6551], ["Be", 0.8622, 0.017, 0.2802], ["N", 0.968, 0.4193, 0.351], ["Be", 0.0517, 0.3459, 0.315], ["O", 0.0309, 0.033, 0.7016], ["Be", 0.0914, 0.9291, 0.7221], ["Be", 0.2314, 0.4037, 0.5925], ["O", 0.5993, 0.1621, 0.3631], ["Zr", 0.9922, 0.6916, 0.5298], ["N", 0.6264, 0.2946, 0.8766], ["O", 0.6259, 0.1865, 0.7655], ["Be", 0.5424, 0.8702, 0.4508], ["Be", 0.776, 0.8736, 0.4053], ["O", 0.7719, 0.0213, 0.839], ["O", 0.4555, 0.3886, 0.3209], ["N", 0.3419, 0.2496, 0.7349], ["Zr", 0.9501, 0.6053, 0.3543], ["O", 0.4207, 0.9125, 0.4447], ["O", 0.2865, 0.3989, 0.5328], ["O", 0.9811, 0.8657, 0.5577], ["O", 0.7001, 0.7361, 0.3642], ["Zr", 0.6846, 0.5235, 0.5961], ["O", 0.1764, 0.1598, 0.3599], ["Zr", 0.2933, 0.9076, 0.6249], ["O", 0.8982, 0.1815, 0.7333], ["Zr", 0.3718, 0.2397, 0.6331], ["Zr", 0.1629, 0.2501, 0.7307], ["O", 0.4974, 0.3523, 0.5649], ["O", 0.7841, 0.9201, 0.5756], ["Zr", 0.9047, 0.8715, 0.6379], ["Zr", 0.0835, 0.4543, 0.4342], ["Be", 0.4817, 0.341, 0.4983], ["O", 0.5515, 0.8147, 0.5149], ["Zr", 0.3186, 0.637, 0.6835], ["O", 0.4193, 0.0909, 0.678], ["O", 0.2041, 0.3603, 0.432], ["O", 0.8585, 0.6585, 0.2806], ["Be", 0.1984, 0.6138, 0.5496], ["H", 0.2672, 0.1253, 0.2148], ["H", 0.2041, 0.228, 0.2312], ["H", 0.0596, 0.0255, 0.2553], ["H", 0.2553, 0.1641, 0.2834], ["H", 0.8869, 0.8665, 0.8882], ["H", 0.5194, 0.2295, 0.8798], ["H", 0.8487, 0.6043, 0.8804], ["H", 0.6639, 0.3184, 0.9178]]}, "structure_after_r2scan": {"lattice_angstrom": [[10.97, 0.0, 0.0], [-5.485, 9.5, 0.0], [0.0, 0.0, 22.996]], "sites_fractional": [["W", 0.1371, 0.6265, 0.065], ["S", 0.8048, 0.2928, 0.9983], ["S", 0.8036, 0.2935, 0.1346], ["W", 0.3036, 0.9602, 0.065], ["S", 0.9703, 0.626, 0.9967], ["S", 0.9716, 0.6275, 0.1337], ["W", 0.1373, 0.1271, 0.0656], ["S", 0.8022, 0.7933, 0.9977], ["S", 0.8041, 0.7928, 0.1343], ["W", 0.3038, 0.4612, 0.0655], ["S", 0.9705, 0.1269, 0.9978], ["S", 0.972, 0.1269, 0.1348], ["W", 0.4715, 0.7937, 0.0659], ["S", 0.1354, 0.4578, 0.9977], ["S", 0.1376, 0.4614, 0.1343], ["W", 0.4703, 0.2935, 0.0655], ["S", 0.1366, 0.9609, 0.9967], ["S", 0.1356, 0.9582, 0.1329], ["W", 0.6365, 0.6276, 0.0664], ["S", 0.3042, 0.2945, 0.997], ["S", 0.3045, 0.2957, 0.1327], ["W", 0.8046, 0.9604, 0.0665], ["S", 0.4706, 0.6269, 0.9974], ["S", 0.4698, 0.6272, 0.1344], ["W", 0.6368, 0.1264, 0.0662], ["S", 0.306, 0.7942, 0.9974], ["S", 0.3036, 0.7936, 0.1335], ["W", 0.8044, 0.4607, 0.0661], ["S", 0.4703, 0.1264, 0.9975], ["S", 0.4693, 0.1261, 0.134], ["W", 0.9697, 0.7926, 0.065], ["S", 0.6373, 0.4625, 0.9985], ["S", 0.6367, 0.4601, 0.1345], ["W", 0.9708, 0.293, 0.0667], ["S", 0.6392, 0.9607, 0.998], ["S", 0.6373, 0.9602, 0.1345], ["O", 0.4522, 0.7118, 0.4127], ["N", 0.7813, 0.5357, 0.5129], ["Zr", 0.5463, 0.8088, 0.3292], ["O", 0.2297, 0.9831, 0.7623], ["Be", 0.2372, 0.7959, 0.3395], ["O", 0.4453, 0.8295, 0.6392], ["O", 0.2303, 0.6081, 0.8864], ["O", 0.1372, 0.4416, 0.7218], ["O", 0.2157, 0.4008, 0.3156], ["Be", 0.3535, 0.1152, 0.7338], ["O", 0.7491, 0.1242, 0.5295], ["O", 0.0816, 0.1333, 0.5117], ["O", 0.2629, 0.6209, 0.4857], ["Be", 0.9805, 0.8175, 0.2808], ["Zr", 0.7333, 0.6153, 0.4441], ["O", 0.6778, 0.9551, 0.4036], ["Be", 0.8835, 0.4623, 0.6267], ["N", 0.8157, 0.5732, 0.8375], ["O", 0.9561, 0.7129, 0.4251], ["Be", 0.373, 0.4705, 0.3034], ["Be", 0.9198, 0.5144, 0.8199], ["Zr", 0.6133, 0.9655, 0.5854], ["O", 0.9211, 0.3723, 0.8365], ["O", 0.486, 0.6209, 0.2868], ["O", 0.7439, 0.6991, 0.657], ["O", 0.0571, 0.6082, 0.7868], ["N", 0.9397, 0.9887, 0.4043], ["Zr", 0.438, 0.5819, 0.4884], ["Zr", 0.5039, 0.2914, 0.3901], ["Zr", 0.5014, 0.6174, 0.8003], ["Be", 0.6548, 0.4472, 0.8447], ["N", 0.5185, 0.4717, 0.4461], ["O", 0.5363, 0.7612, 0.8637], ["N", 0.9407, 0.8761, 0.8511], ["Zr", 0.7201, 0.1897, 0.8353], ["O", 0.4012, 0.8784, 0.329], ["Zr", 0.1481, 0.4934, 0.8168], ["Zr", 0.6719, 0.2642, 0.6827], ["N", 0.7226, 0.4845, 0.3691], ["Zr", 0.0062, 0.6631, 0.7035], ["O", 0.2474, 0.5549, 0.602], ["O", 0.5291, 0.4547, 0.8215], ["O", 0.9601, 0.9462, 0.2637], ["Be", 0.6758, 0.7449, 0.7087], ["O", 0.956, 0.798, 0.7485], ["N", 0.9403, 0.1701, 0.3114], ["Zr", 0.8864, 0.0613, 0.4844], ["O", 0.5789, 0.2532, 0.4732], ["Be", 0.8534, 0.7291, 0.8082], ["O", 0.2307, 0.3131, 0.6388], ["N", 0.8833, 0.427, 0.6951], ["O", 0.0824, 0.1324, 0.8033], ["O", 0.9921, 0.4954, 0.4993], ["O", 0.1605, 0.9306, 0.4787], ["O", 0.5052, 0.6479, 0.7111], ["Be", 0.2245, 0.2719, 0.4853], ["O", 0.3474, 0.0686, 0.3906], ["O", 0.5921, 0.3882, 0.6645], ["Zr", 0.3526, 0.8023, 0.8561], ["O", 0.0987, 0.8722, 0.6594], ["O", 0.5455, 0.9961, 0.8665], ["Be", 0.0114, 0.1077, 0.3561], ["O", 0.2401, 0.885, 0.8774], ["Be", 0.6825, 0.7936, 0.5309], ["Zr", 0.1138, 0.9535, 0.3954], ["N", 0.23, 0.134, 0.2467], ["O", 0.341, 0.2245, 0.4694], ["O", 0.7133, 0.7388, 0.7791], ["O", 0.7014, 0.9312, 0.2794], ["Be", 0.1222, 0.012, 0.5347], ["O", 0.2084, 0.7358, 0.6873], ["Be", 0.9707, 0.3523, 0.7138], ["N", 0.9229, 0.6196, 0.6135], ["O", 0.4716, 0.0186, 0.5621], ["Zr", 0.6576, 0.5787, 0.3088], ["O", 0.329, 0.1993, 0.8573], ["O", 0.1996, 0.7586, 0.5605], ["Be", 0.3747, 0.3198, 0.8098], ["Zr", 0.892, 0.9776, 0.7807], ["Be", 0.4506, 0.0091, 0.3762], ["N", 0.9001, 0.2495, 0.4435], ["Zr", 0.1751, 0.012, 0.8437], ["Zr", 0.3744, 0.0564, 0.4946], ["O", 0.5981, 0.6353, 0.5515], ["O", 0.7571, 0.8103, 0.4703], ["Be", 0.3194, 0.7362, 0.4317], ["Be", 0.2205, 0.3089, 0.368], ["N", 0.1048, 0.8225, 0.3226], ["O", 0.184, 0.6732, 0.3877], ["Be", 0.7935, 0.073, 0.6929], ["O", 0.3363, 0.6834, 0.7813], ["O", 0.286, 0.4164, 0.8045], ["O", 0.7665, 0.9209, 0.6996], ["N", 0.2683, 0.0686, 0.5762], ["Zr", 0.8034, 0.2037, 0.3642], ["O", 0.7596, 0.3421, 0.5932], ["Zr", 0.7821, 0.3235, 0.5069], ["Be", 0.632, 0.92, 0.8609], ["O", 0.698, 0.1004, 0.6548], ["Be", 0.8618, 0.0152, 0.2786], ["N", 0.9707, 0.4201, 0.3475], ["Be", 0.0513, 0.3416, 0.3119], ["O", 0.0378, 0.04, 0.6995], ["Be", 0.098, 0.9369, 0.7207], ["Be", 0.2429, 0.4138, 0.5901], ["O", 0.597, 0.1624, 0.3621], ["Zr", 0.9978, 0.6965, 0.5283], ["N", 0.6246, 0.2998, 0.8792], ["O", 0.6344, 0.199, 0.766], ["Be", 0.5435, 0.8718, 0.4484], ["Be", 0.7721, 0.8724, 0.4045], ["O", 0.7749, 0.0285, 0.8343], ["O", 0.454, 0.3884, 0.3222], ["N", 0.3458, 0.2555, 0.7332], ["Zr", 0.9533, 0.6066, 0.3509], ["O", 0.4217, 0.9141, 0.4427], ["O", 0.2898, 0.4023, 0.5298], ["O", 0.9829, 0.8695, 0.5557], ["O", 0.7008, 0.7359, 0.3623], ["Zr", 0.6886, 0.5309, 0.5954], ["O", 0.171, 0.1543, 0.3594], ["Zr", 0.2978, 0.9138, 0.6249], ["O", 0.9144, 0.1925, 0.7275], ["Zr", 0.3764, 0.2465, 0.6316], ["Zr", 0.1677, 0.2591, 0.7286], ["O", 0.5025, 0.3582, 0.5639], ["O", 0.7866, 0.9259, 0.5735], ["Zr", 0.911, 0.8817, 0.6355], ["Zr", 0.086, 0.4555, 0.4312], ["Be", 0.4841, 0.3466, 0.4975], ["O", 0.5522, 0.821, 0.5139], ["Zr", 0.3273, 0.6469, 0.6833], ["O", 0.4248, 0.0979, 0.6766], ["O", 0.2042, 0.3589, 0.4287], ["O", 0.8574, 0.6602, 0.2776], ["Be", 0.2311, 0.6393, 0.5504], ["H", 0.2957, 0.1161, 0.2219], ["H", 0.254, 0.2349, 0.2398], ["H", 0.0601, 0.0231, 0.2532], ["H", 0.2528, 0.1313, 0.2895], ["H", 0.889, 0.8752, 0.888], ["H", 0.5163, 0.2385, 0.8809], ["H", 0.8535, 0.6073, 0.8788], ["H", 0.6592, 0.3234, 0.9207]]}, "definitions": "The barrier for holes is the channel's valence edge less the insulator's, and that for electrons is the insulator's conduction edge less the channel's. By our own rule, the glass's valence edge passes over one filled level for every 20 anions, which in oxides usually puts it 0.2 to 0.7 eV under the highest, and with nitrogen can put it further. Its conduction edge passes over up to as many empty levels that are spread over fewer than ten atoms.", "run_times": ["r²SCAN and HSE06 on the channel in our DFT code, 2 runs (3 to 12 atoms): 22 to 28 s each on 16 vCPUs (AMD EPYC, Intel Xeon).", "melt, quench and vibrations of the glass with PET-MAD, 6 runs (118 atoms): 1,727 to 2,788 s each on 4 vCPUs (AMD EPYC).", "r²SCAN relaxation of the glass in our DFT code, 6 runs (118 atoms): 115 to 285 s each on 16 vCPUs (AMD EPYC, Intel Xeon).", "levels of the glass in our DFT code, once with HSE06 and twice with dielectric-dependent PBE0, 6 runs (118 atoms): 166 to 316 s each on 16 vCPUs (AMD EPYC, Intel Xeon).", "melt and quench of the film with PET-MAD, 16 runs (144 atoms): 1,504 to 3,617 s each on 4 vCPUs (AMD EPYC, Intel Xeon).", "relaxation of the sheet on the film with PET-MAD and D3, 16 runs (180 atoms): 311 to 709 s each on 4 vCPUs (AMD EPYC, Intel Xeon).", "r²SCAN+rVV10 relaxation of the stack in our DFT code, 16 runs (180 atoms): 58 to 144 s each on 16 vCPUs (AMD EPYC, Intel Xeon)."]}